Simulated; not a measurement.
{"formula": "Cu3Al", "space_group": "P4/mmm", "property": "Bader charges", "method": {"name": "r²SCAN, with Bader's analysis of the density", "program": "our DFT code", "known_error": "In our tests on over 100 crystals, our DFT code's and VASP's mean charges of an element differed by 0.01 e in the median, and by about 0.3 e at most, in perchlorates, where our DFT code's match a calculation with all the electrons."}, "notes": ["A Bader charge is not an oxidation state: in a salt it's usually smaller, and in an alloy it also counts how the atoms share the space.", "Our own script averages the atoms' charges, and gives any maximum of the density on a bond between two like atoms of a non-metal or metalloid to those atoms.", "Electrons between the atoms, as in an electride, count as an atom's unless the density has a maximum there."], "structure": {"cell": {"a": 3.629, "c": 3.667}, "sites": [["Cu", "1a", 0, 0, 0], ["Cu", "2e", 0, 0.5, 0.5], ["Al", "1c", 0.5, 0.5, 0]], "relaxed_in": "r²SCAN", "starting_structure": "a calculated one from the Alexandria database"}, "values": {"mean_charges_e": {"Cu": -0.54, "Al": 1.61}, "mean_basin_volumes_Å3": {"Cu": 13.7, "Al": 7.2}}, "ground_state": {"method": "r²SCAN", "program": "our DFT code", "energy_above_hull_meV_per_atom": 11, "magnetic_order": "none"}, "repeats": [{"of": "Bader's analysis", "report": ["The program critic2 divided VASP's r²SCAN density of our DFT code's structure among the atoms by Bader's method.", "Bader charges, in e, as each element's mean: Cu −0.53 and Al +1.59."]}], "notes_on_the_results": {"notes": ["The remaining notes are on the crystal's structure and ground state.", "The crystal's structure is within 0.1 Å of space group Pm-3m.", "The crystal lies 11 meV per atom above another structure of this formula, one from the Materials Project in space group Pmmn."]}, "run_times": {"this_property": ["Our DFT code, r²SCAN single point with Bader charges (4 atoms, 4,212 k-points): 20 s on 4 vCPUs (AMD EPYC)."]}}